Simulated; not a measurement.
{"formula": "VIrPtZn", "space_group": "P4mm", "property": "Mössbauer parameters", "of": {"nucleus": "193Ir"}, "method": {"name": "r²SCAN", "program": "dft", "known_error": "These runs use the DFT code's usual PAW data, as the ground state did."}, "notes": ["The hyperfine field rests on the calculated magnetic order, leaves out its orbital and dipolar parts, which can be as large, and isn't given as a value. It has hardly been tested at this nucleus, and may be several times off.", "Spin–orbit coupling is left out, which can move the gradients at and beside Ir and Pt. In our tests it moved some heavy elements' by next to nothing, and Bi's in Bi₂Se₃ by over half.", "The gradients are those of the magnetic state, whose order, uneven filling of the orbitals or slight distortion can give a site a gradient or an asymmetry that the structure's symmetry forbids.", "The remaining notes are on the crystal's structure and ground state.", "r²SCAN can give a metal moments that are too large, or that the real one lacks, and can choose the wrong order."], "values": {"sites": {"Ir": {"isomer_shift_mm_per_s": 0.75, "quadrupole_splitting_mm_per_s": 2.8, "Vzz_1e21_V_per_m2": 18.1, "asymmetry": 0, "Vzz_axis": "along c", "contact_hyperfine_field_T": null}}}, "structure": {"cell": {"a": 2.808, "c": 7.106}, "sites": [["V", "1a", 0, 0, 0], ["Ir", "1b", 0.5, 0.5, 0.2287], ["Pt", "1b", 0.5, 0.5, 0.7385], ["Zn", "1a", 0, 0, 0.4825]], "relaxed_in": "r²SCAN", "starting_structure": "a calculated one from the Alexandria database"}, "ground_state": {"method": "r²SCAN", "program": "dft", "energy_above_hull_meV_per_atom": 47, "magnetic_order": "antiferromagnetic"}, "notes_on_the_results": {"notes": ["The parameters are for atoms at rest. Velocities are for the γ ray of 73 keV. The splitting has the sign of eQVzz, for the ground level's tabulated quadrupole moment Q of +751 mb (Stone, IAEA, INDC(NDS)-0833, 2021).", "At Ir the calculation gives a contact hyperfine field of size 45.1 T.", "By Löwdin's projections in the DFT code, Ir's d orbitals hold 8.13 electrons, and dxy + dx²−y² − (dxz + dyz)/2 − dz² is −0.08, with z along the axis of Vzz. These counts move charge from anions to cations, so they compare only between sites with like neighbours, and to about 0.03 electron. A positive imbalance makes Vzz more positive, but uneven p orbitals, which aren't counted, often outweigh it.", "The isomer shift is against Ir metal, from the density at the nucleus by a straight line that is fitted to the measured shifts of 7 sites. So few sites make the known error itself unsure, and five of them are complex ions, which we calculated in salts of our own choice."]}, "run_times": {"this_property": ["r²SCAN single point with electric field gradients (8 atoms, 3,528 k-points, spin-polarised): 2.0 min on 16 vCPUs (Intel Xeon).", "r²SCAN single point with electric field gradients on a coarser k-mesh as a check (8 atoms, 1,734 k-points, spin-polarised): 4.0 min on 4 vCPUs (Intel Xeon).", "r²SCAN single point (8 atoms, 2,304 k-points, spin-polarised): 96 s on 16 vCPUs (AMD EPYC).", "Together these used 75 vCPU-minutes."]}}